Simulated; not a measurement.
{"formula": "Ba2Cu2O3", "space_group": "C2/m", "property": "pair of antisites", "of": {"defect": "Ba and Cu on each other's sites", "ends_as": "another defect, in which an exchanged atom lies far from the site that it was given", "charge": 0}, "method": {"name": "r²SCAN supercell, relaxed in a fixed cell", "program": "dft", "known_error": "It wasn't checked against measurement; in our tests larger cells changed it by up to 0.52 eV, and may change it by more where the two atoms aren't neighbours or leave their sites."}, "notes": ["Two nearby atoms of unlike elements, from among Ba and Cu, were exchanged in a supercell of 63 atoms that repeats every 11.4 Å, and all atoms were relaxed in the fixed cell.", "Only the neutral defect was calculated, though in a crystal with a gap a charged one may cost less.", "The remaining notes are on the crystal's structure and ground state.", "r²SCAN binds monovalent Cu in oxides too weakly against divalent Cu and the metal, by about 0.1 eV for each Cu atom in our test against measurement. So it makes Cu₂O unstable against CuO and Cu, though the real one is stable.", "r²SCAN puts Cu's and Ag's filled d levels too high, so such a compound's gap is typically 0.8 to 1.5 eV too narrow, and can close."], "structure": {"cell": {"a": 13.34, "b": 4.073, "c": 5.584, "beta": 103.07}, "sites": [["Ba", "4i", 0.3659, 0, 0.7061], ["Cu", "4i", 0.0839, 0, 0.7866], ["O", "2a", 0, 0, 0], ["O", "4i", 0.17, 0, 0.59]], "relaxed_in": "r²SCAN", "starting_structure": "a calculated one from the Alexandria database"}, "values": {"energy_to_exchange_two_nearby_atoms_eV": 1.79}, "ground_state": {"method": "r²SCAN", "program": "dft", "energy_above_hull_meV_per_atom": 41, "magnetic_order": "none"}, "notes_on_the_results": {"notes": ["The cheapest pair that stays exchanged is Ba–Cu (3.89 Å), whose exchange takes 1.79 eV.", "The exchanged Cu ends 1.6 Å and the exchanged Ba ends 1.7 Å from the site that it was given, so the energy is that of what the swap turns into, and not of a plain pair of antisites. The distances that shorten by 0.4 Å or more, to under 3.6 Å, are 2 Cu–O from 2.60 to 1.83 Å, 2 Ba–Cu from 4.97 to 3.37 Å, 2 Cu–Cu from 3.61 to 2.59 Å, 2 Ba–Cu from 3.97 to 3.42 Å, 2 Ba–O from 4.68 to 2.92 Å and 1 Cu–O from 3.56 to 2.99 Å. In all, 1 Cu, 1 Ba and 1 O move by 0.7 to 1.7 Å.", "The crystal's gap in r²SCAN is 2.17 eV, and the swap leaves no level deep in it, and no free electrons or holes.", "One Ba lies 6.8 Å away, about as far as the supercell reaches, yet its bond to one O, which is 5.9 Å from the defect, goes from 2.95 to 3.15 Å. So the distortion may be that of the defect and its copies together, and a lone one's may differ. A learned potential (PET-OMat) gave DFT its first guesses, and found no other low minimum by pushing the atoms around this pair, leaving aside any in which it goes back. Also relaxed: Ba–Cu (3.50 Å), 0.20 eV higher. Ba–Cu (3.43 Å) doesn't count, since on relaxing one of the two atoms goes back to its own site. But the exchange of Ba–Cu (3.43 Å) then leaves another defect, with an atom of Cu 2.5 Å from the nearest Cu site. That takes only about 1.0 eV, on the relaxation's k-points and with no further check, so the crystal may disorder more easily than its swap suggests. A further pair was relaxed only with that potential, which puts Ba–Cu (3.61 Å) higher, though it can misrank them."]}, "run_times": {"this_property": ["The learned potential PET-OMat, relaxations of a supercell with an antisite pair (63 atoms, 4 defect positions): 1.9 min on 16 vCPUs (Intel Xeon).", "r²SCAN relaxation in a fixed cell, 4 runs (63 atoms, 4 k-points): from 24 s (6 steps) to 59 s (17 steps) on 16 vCPUs (Intel Xeon), summing to 2.4 min.", "r²SCAN single point, 7 runs (63 atoms): from 27 s to 39 s (both of those: 4 k-points, spin-polarised) on 16 vCPUs (Intel Xeon), summing to 3.7 min.", "r²SCAN single point, 2 runs (7 atoms): 5 s (36 k-points) and 8 s (144 k-points) on 4 vCPUs (Intel Xeon).", "Together these used 2.1 vCPU-hours.", "Its runs, timed or not, include those on the perfect crystal."]}}